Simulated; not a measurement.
{"formula": "Pr4O4(PO4)Cl", "space_group": "Pmn2_1", "property": "Pockels effect", "method": {"name": "r²SCAN perturbation theory for χ⁽²⁾, the Raman tensors, the Born charges and the vibrations at Γ, in a clamped cell at 0 K and at low optical frequency", "program": "Our DFT code, with our own scripts for combining those by Veithen, Gonze and Ghosez's formula", "known_error": "In our tests on ten bulk crystals with gaps over 1.5 eV in r²SCAN, a main entry was typically 16% from the measured one and 0.6 to 1.3 times it, but three or four times off against films of AlN and GaN, and other entries were rougher."}, "notes": ["r is in Voigt's notation, with x, y and z along a, b and c. Symmetry gives the entries that aren't listed, and all change sign in the inverted crystal.", "Each largest value is over all polarisations of the light and directions of the field. The field's sense, which isn't given, is the one that makes r positive, and its parts' signs follow that.", "A field E changes the refractive index n by −n³rE/2.", "A direction in square brackets is a lattice vector's.", "The tests that give the known error had no compound of Pr.", "The remaining notes are on the crystal's structure and ground state.", "Pr is calculated as trivalent, with its 4f electrons held in the core, so their moment and levels are left out. Its PAW file is pslibrary's, regenerated with an added f projector that was set by agreement with VASP.", "Pr's filled 4f level can really lie above the anions' bands, and narrow the gap greatly.", "The gap in r²SCAN is usually too narrow, unless a real 4f level lies inside it."], "caution": "The crystal's structure or ground state is in some doubt; see the notes after the results.", "values": {"largest_r_pm_per_V": 1.81, "largest_n3r_pm_per_V": 13.4, "largest_n3r_over_the_permittivity_along_the_field_pm_per_V": 0.8, "of_the_largest_r": {"light_polarised": "along [011]", "field": "at θ = 64° from z and φ = 90° from x", "electrons_part_pm_per_V": 0.08, "ions_part_pm_per_V": 1.72, "clamped_permittivity_along_the_field": 17.4, "vibrations_that_give_most": [{"frequency_cm-1": 57, "part_pm_per_V": 1.28, "kinetic_energy": "70% on Cl, 18% on O and 11% on Pr"}, {"frequency_cm-1": 341, "part_pm_per_V": -1.0, "kinetic_energy": "93% on O"}, {"frequency_cm-1": 381, "part_pm_per_V": 0.61, "kinetic_energy": "98% on O"}]}, "of_the_largest_n3r_over_the_permittivity": {"light_polarised": "at θ = 42° from z and φ = 90° from x", "field": "at θ = 46° from z and φ = 90° from x", "refractive_index": 1.947, "r_pm_per_V": 1.73, "electrons_part_pm_per_V": 0.12, "ions_part_pm_per_V": 1.6, "clamped_permittivity_along_the_field": 16.0, "vibrations_that_give_most": [{"frequency_cm-1": 57, "part_pm_per_V": 1.02, "kinetic_energy": "70% on Cl, 18% on O and 11% on Pr"}, {"frequency_cm-1": 341, "part_pm_per_V": -0.8, "kinetic_energy": "93% on O"}]}, "r_pm_per_V": {"r42": 1.62, "r13": -1.04, "r33": 0.97, "r51": -0.81, "r23": 0.63}, "electrons_parts_pm_per_V": {"r42": 0.02, "r13": -0.38, "r33": 0.26, "r51": -0.35, "r23": 0.02}, "ions_parts_pm_per_V": {"r42": 1.59, "r13": -0.66, "r33": 0.72, "r51": -0.46, "r23": 0.61}, "refractive_indices_for_light_polarised": {"along a": 1.854, "along b": 1.944, "along c": 1.949}}, "structure": {"cell": {"a": 13.161, "b": 5.824, "c": 5.885}, "sites": [["Pr", "4b", 0.1599, 0.0116, 0], ["Pr", "4b", 0.1668, 0.4927, 0.4717], ["P", "2a", 0, 0.5271, 0.9393], ["O", "2a", 0, 0.4392, 0.69], ["O", "2a", 0, 0.7919, 0.9326], ["O", "4b", 0.0944, 0.4359, 0.064], ["O", "4b", 0.2335, 0.7548, 0.7406], ["O", "4b", 0.2531, 0.7589, 0.2329], ["Cl", "2a", 0, -0.0221, 0.4057]], "relaxed_in": "r²SCAN", "starting_structure": "a calculated one from the Materials Project"}, "ground_state": {"method": "r²SCAN", "program": "our DFT code", "energy_above_hull_meV_per_atom": 2, "magnetic_order_without_4f_moments": "none"}, "notes_on_the_results": {"notes": ["The electrons' response keeps r²SCAN's own gap, which is about 5.2 eV on its k-mesh, though a mesh can miss the band edges. The cell is clamped, as above its acoustic resonances, so the part that a piezoelectric strain adds is left out.", "An assumed error of 0.06 eV/Å² in the force constants could change the largest r by about 0.26 pm/V.", "The product n³r is largest for about the same light and field as r.", "An assumed error of 0.06 eV/Å² in the force constants could change the r in the largest n³r over the permittivity by about 0.23 pm/V.", "The remaining notes are on the crystal's structure and ground state.", "The crystal's relaxation moved far from the starting structure."]}, "run_times": {"this_property": ["Our DFT code, r²SCAN DFPT Raman tensors and χ⁽²⁾ with their ground state (28 atoms, 18 k-points, 32-point k-mesh for the field's response in a reduced basis): 12 min on 16 vCPUs (Intel Xeon).", "Our DFT code, r²SCAN DFPT Γ-point phonons, permittivity and Born charges with their ground state (28 atoms, 24 k-points, 96-point k-mesh for the field's response in a reduced basis): 18 min on 16 vCPUs (AMD EPYC).", "Together these used 8.1 vCPU-hours."]}}